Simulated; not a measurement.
{"formula": "Bi12SiO20", "space_group": "I23", "property": "electronic permittivity and Born charges", "method": {"name": "HSE06 perturbation theory, with the ions held, on the structure from r²SCAN", "program": "dft", "known_error": "In our tests of HSE06 on 19 crystals without moments, the electronic permittivity was typically 2% from the measured one, and at worst 35% too low."}, "notes": ["The indices and the reflectance, at normal incidence, hold well below the gap and above the vibrations, and the polarisability is by Clausius and Mossotti's relation.", "Tensors have x along a and y in the plane of a and b, and a Born tensor is that of the atom at its site's listed position, with a row for each direction of the field. An element's sites are numbered in the structure's order.", "The structure's stability wasn't tested in HSE06.", "The values leave out spin–orbit coupling.", "The remaining notes are on the crystal's structure and ground state.", "A crystal with this formula and space group has been made, but this one began from another, predicted structure, and needn't have the same arrangement of atoms.", "With spin–orbit coupling a gap in r²SCAN is usually too narrow, so it needn't be nearer the real one than the gap without."], "caution": "The crystal's structure or ground state is in some doubt; see the notes after the results.", "structure": {"cell": {"a": 10.3}, "sites": [["Bi", "24f", 0.05, 0.1791, 0.3258], ["Si", "2a", 0, 0, 0], ["O", "8c", 0.092, 0.092, 0.092], ["O", "8c", 0.2388, 0.2388, 0.2388], ["O", "24f", 0.0081, 0.3665, 0.2525]], "relaxed_in": "r²SCAN", "starting_structure": "a calculated one from the Open Quantum Materials Database"}, "values": {"electronic_permittivity": 4.98, "refractive_index": 2.23, "principal_refractive_indices": [2.232, 2.232, 2.232], "birefringence": 0.0, "reflectance_below_the_gap": 0.145, "electronic_polarisability_Å3_per_formula_unit": 74.4, "electronic_permittivity_tensor": [[4.98, 0, 0], [0, 4.98, 0], [0, 0, 4.98]], "born_charges_e": [{"site": "Bi", "mean": 4.1, "tensor": [[4.14, -0.68, -0.37], [-0.65, 3.41, -0.08], [-0.57, 0.19, 4.76]]}, {"site": "Si", "mean": 4.16}, {"site": "O1", "mean": -2.67, "tensor": [[-2.67, -0.57, -0.6], [-0.6, -2.67, -0.57], [-0.57, -0.6, -2.67]]}, {"site": "O2", "mean": -2.69, "tensor": [[-2.69, 0.52, 0.68], [0.68, -2.69, 0.52], [0.52, 0.68, -2.69]]}, {"site": "O3", "mean": -2.66, "tensor": [[-3.21, 1.0, 0.6], [0.3, -3.22, 0.03], [0.39, 0.17, -1.56]]}]}, "measured": ["Measured: electronic permittivity 5.7 (long-wavelength limit of the refractive index squared).", "Measured: refractive index 2.54 (single crystal, at 633 nm)."], "ground_state": {"method": "r²SCAN", "program": "dft", "energy_above_hull_meV_per_atom": 16, "magnetic_order": "none"}, "notes_on_the_results": {"notes": ["The remaining notes are on the crystal's structure and ground state.", "The crystal lies 16 meV per atom above another structure of this formula, a measured one (COD 1533225) in space group I23 too but with its atoms arranged differently.", "The ground state's band edges weren't searched for again with spin–orbit coupling, so its gap with that may be too wide.", "Without spin–orbit coupling, a wide gap in r²SCAN of an oxide of Bi is typically within about 10% of the measured edge of absorption."]}, "run_times": {"this_property": ["HSE06 single point (33 atoms, 2×2×2 k-mesh): 21 s on 16 vCPUs (AMD EPYC).", "HSE06 DFPT permittivity and Born charges with their ground state (33 atoms, 2×2×2 k-mesh, further k-points of its own for the field's response): 2.0 min on 32 vCPUs (Intel Xeon).", "Together these used 70 vCPU-minutes."]}}